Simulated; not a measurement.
{"formula": "YMgInS4", "space_group": "Imma", "property": "refractive index and optical absorption", "method": {"name": "r²SCAN by independent particles, moved to HSE06's gap, without excitons, local fields, phonons or spin–orbit coupling", "program": "dft", "known_error": "In our tests on 54 crystals with direct gaps over 1.2 eV, it missed the refractive index measured below the gap by 3% on average, while Abbe numbers were about a quarter too high, and absorption near the edge was often only half the measured."}, "notes": ["The onsets share the error of HSE06's gap. In our tests on 150 semiconductors to which it gave 1 to 4 eV, HSE06 missed the measured gap by 0.3 eV on average, and was up to about 1 eV too narrow in ionic ones.", "The remaining notes are on the crystal's structure and ground state.", "The gap in r²SCAN is typically 20 to 30% too narrow, by our tests."], "caution": "Some of these results are doubtful; see the notes after them.", "structure": {"cell": {"a": 7.718, "b": 7.772, "c": 10.917}, "sites": [["Y", "4a", 0, 0, 0], ["Mg", "4c", 0.25, 0.25, 0.25], ["In", "4e", 0, 0.25, 0.6317], ["S", "8h", 0, 0.0213, 0.2485], ["S", "8i", 0.2446, 0.25, 0.0089]], "relaxed_in": "r²SCAN", "starting_structure": "a calculated one from the Alexandria database"}, "values": {"refractive_index_at_long_wavelengths": 2.35, "electronic_permittivity": 5.53, "refractive_index_at_589_nm": 2.49, "refractive_index_at_589_nm_by_polarisation": {"along a": 2.48, "along b": 2.52, "along c": 2.47}, "birefringence_at_long_wavelengths": 0.054, "birefringence_at_589_nm": 0.047, "abbe_number": null, "onset_of_direct_absorption_at_1_per_μm_eV": 1.85, "onset_above_band_gap_eV": 0.13, "onset_of_direct_absorption_at_10_per_μm_eV": 3.71, "direct_absorption_at_589_nm_per_μm": 1.7, "efficiency_of_an_ideal_solar_cell_0.5_μm_thick_by_direct_absorption_percent": 21.3}, "ground_state": {"method": "r²SCAN", "program": "dft", "energy_above_hull_meV_per_atom": 28, "magnetic_order": "none"}, "notes_on_the_results": {"notes": ["Every transition is moved up by 0.52 eV, which makes the least direct gap 1.72 eV, as in HSE06. That is also its band gap.", "The transition across r²SCAN's least direct gap, at Γ, is weak: its Kane energy 2|p|²/m is 0.95 eV, as a mean over polarisations (0.00 along a, 1.0 along b and 1.9 along c). That is summed over the 2 transitions within about 0.03 eV of the lowest. The first transition at that point whose mean Kane energy is 1 eV or more lies 1.85 eV higher.", "Some polarisation reaches 1 per μm at 1.79 eV, and at 2.94 eV all of them do, a spread of 1.15 eV. By axis, it is first reached at 1.84 eV along a, 2.94 eV along b and 1.79 eV along c.", "Up to 9 eV, the mean ε₂, smoothed, has peaks of 7.0 at 5.2 eV and 8.1 at 7.8 eV.", "Light of 589 nm lies above the direct gap, so the index there is the real part of a complex one, which we haven't tested and which can change fast with the wavelength. The mean index rises by 0.0343 from 656 to 486 nm, for an Abbe number of 43.4, which doesn't count, since the crystal absorbs at or near those wavelengths.", "Sunlight (AM1.5G) offers 22.0 mA/cm² above the band gap of 1.72 eV, of which a film 500 nm thick on a mirror, with no reflection at its front, absorbs 16.4. With only the radiative loss of a perfect absorber with that gap, a film's efficiency would be 21.3%."]}, "run_times": {"this_property": ["HSE06 single point with band energies (14 atoms, 48 k-points, bands at 2 k-points): 33 s on 16 vCPUs (AMD EPYC).", "r²SCAN single point with independent-particle optics, 2 runs (14 atoms, 72 k-points): 21 s (1 k-point for the optics, 31 empty bands) and 5.3 min (71 empty bands) on 4 vCPUs (AMD EPYC).", "Together these used 32 vCPU-minutes."]}}